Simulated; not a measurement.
{"formula": "Eu2Tl3In", "space_group": "P3m1", "property": "orbital make-up of the electronic states", "method": {"name": "r²SCAN, with Löwdin's projections of the states", "program": "our DFT code", "known_error": "In our tests on 61 crystals, our DFT code and VASP agreed within 0.05 eV on a centre and 1 point on a share nine times in ten, but another choice of orbitals often changes a share by 10 to 60% of itself, and typically moves a centre by 0.1 eV, or by 0.3 for an early metal's d and 0.7 for a metal's p."}, "notes": ["Our DFT code projects the states on free atoms' orbitals, made orthogonal by Löwdin's method, and our own script averages over energy, so counts and shares are approximate.", "A shell's centre is the mean energy of the middle 80% of its filled states, over all its element's atoms, and its marks are the means around their 10% and 90% points. Its count includes its share of the bonds, so a formally empty shell has one too.", "Energies are from the Fermi level, and states are counted down to −12 eV, or −17 for Eu 5d, Tl 6s, Tl 6p, In 5s and In 5p. A shell may have gaps between its marks, so its centre is a mean and needn't be a level. Weight in a distant band can pull a mark far out, and the centre too.", "Densities of states are of both spins, and are converged to about 5%, except beside narrow peaks and in dips. Those at the Fermi level are averaged over about 0.1 eV, so beside a steep edge they take in its tail.", "The rest of the states lies in shells that aren't named, such as most elements' outer s, or in no orbital, as between the atoms. Most metals' empty p shells aren't projected on, so their neighbours' counts and shares take in part of that weight.", "The d shell of Eu is wide enough to take in part of the neighbours' states, so its weight in the filled states and at the Fermi level can be too high.", "These states are calculated without spin–orbit coupling, which would split Eu 4f, In 5p and Tl 6p.", "The remaining notes are on the crystal's structure and ground state.", "r²SCAN puts Eu's filled 4f levels too high, which narrows the gap of a compound of divalent Eu or closes it, and its volume can be 5% too small.", "r²SCAN can choose the wrong magnetic order in a metal."], "structure": {"cell": {"a": 5.053, "c": 8.018}, "sites": [["Eu", "1a", 0, 0, 0], ["Eu", "1a", 0, 0, 0.4994], ["Tl", "1b", "1/3", "2/3", 0.2021], ["Tl", "1b", "1/3", "2/3", 0.7951], ["Tl", "1c", "2/3", "1/3", 0.305], ["In", "1c", "2/3", "1/3", 0.7072]], "relaxed_in": "r²SCAN", "starting_structure": "a calculated one from the Open Quantum Materials Database"}, "values": {"filled_shells": {"Eu 5d": {"electrons_per_atom": 1.5, "centre_eV": -3.04, "lower_mark_eV": -8.3, "upper_mark_eV": -0.6}, "Eu 4f": {"electrons_per_atom": 6.9, "centre_eV": -0.49, "lower_mark_eV": -0.6, "upper_mark_eV": -0.4}, "Tl 6s": {"electrons_per_atom": 1.2, "centre_eV": -7.01, "lower_mark_eV": -8.9, "upper_mark_eV": -3.9}, "Tl 6p": {"electrons_per_atom": 1.9, "centre_eV": -2.54, "lower_mark_eV": -7.0, "upper_mark_eV": -0.9}, "In 5s": {"electrons_per_atom": 1.0, "centre_eV": -5.85, "lower_mark_eV": -8.6, "upper_mark_eV": -3.1}, "In 5p": {"electrons_per_atom": 1.9, "centre_eV": -2.68, "lower_mark_eV": -7.6, "upper_mark_eV": -0.9}}, "states_at_the_fermi_level_per_eV_per_atom": 0.21, "mean_states_per_eV_per_atom_in_ranges_from_the_fermi_level": {"−1.5 to 0 eV": 1.96, "−0.3 to 0 eV": 0.2, "0 to 0.3 eV": 0.28, "0 to 1.5 eV": 0.55}, "shares_at_the_fermi_level_percent": {"Eu 5d": 33, "Tl 6p": 25, "Eu 4f": 16, "In 5p": 9, "Tl 6s": 8, "In 5s": 2, "the rest": 7}, "states_at_the_fermi_level_per_eV_per_atom_of_its_element": {"Eu 5d": 0.2, "Eu 4f": 0.1, "Tl 6s": 0.032, "Tl 6p": 0.1, "In 5s": 0.028, "In 5p": 0.11}}, "ground_state": {"method": "r²SCAN", "program": "our DFT code", "energy_above_hull_meV_per_atom": 4, "magnetic_order": "antiferromagnetic"}, "notes_on_the_results": {"notes": ["Within 1.5 eV of the Fermi level the density of states, per eV and atom and averaged over about 0.1 eV, is highest (10.57) at −0.50 eV. It stays above half of that from −0.58 to −0.38 eV. Within 1.5 eV of the Fermi level it is lowest (0.16) at −0.05 eV.", "The remaining notes are on the crystal's structure and ground state.", "Spin–orbit coupling takes the ground state's density of states at the Fermi level from 0.21 to 0.25 per eV per atom."]}, "run_times": {"this_property": ["Our DFT code, r²SCAN single point with density of states (24 atoms, 105 k-points, 416-point k-mesh for the density of states, spin-polarised): 13 min on 16 vCPUs (Intel Xeon)."]}}